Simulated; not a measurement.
{"formula": "Sr2Nb5O9", "space_group": "P4/mmm", "property": "surface energy and work function", "of": {"face": "(0 0 1)", "terminations": ["Sr, with O at 0.10 Å beneath it as cut", "2 O, with Nb at 0.15 Å beneath it as cut"]}, "method": {"name": "r²SCAN on a slab", "program": "dft", "known_error": "In our r²SCAN tests, work functions were 0.2 eV too low on average and up to 0.7 (37 faces of 16 crystals), and five elements' mean surface energies within 21% of measurement; compounds' are untested."}, "notes": ["The surface stress is rough: in our test on one face of a metal, it went from 0.8 to 1.9 N/m with the mesh and the thickness.", "The cut breaks 23.2 Sr–O (2.77 Å) and 5.8 Nb–O (2.09 Å) bonds per nm², for the two new faces together.", "The slab's two sides differ, so its energy and stress are their means, and any pair of numbers is in the order of the terminations.", "The slab is bare and stoichiometric. A learned potential (PET-OMat) chose its cut and starting positions, from which r²SCAN relaxed it, with its middle held. A reconstruction may have been missed, and no other thickness was tried."], "structure": {"cell": {"a": 4.15, "c": 12.037}, "sites": [["Sr", "2g", 0, 0, 0.1696], ["Nb", "1c", 0.5, 0.5, 0], ["Nb", "2e", 0, 0.5, 0.5], ["Nb", "2h", 0.5, 0.5, 0.3353], ["O", "1b", 0, 0, 0.5], ["O", "2f", 0, 0.5, 0], ["O", "2h", 0.5, 0.5, 0.1612], ["O", "4i", 0, 0.5, 0.3226]], "relaxed_in": "r²SCAN", "starting_structure": "a measured one from the Crystallography Open Database", "slab": {"atoms": 16, "thickness_A": 12.0, "surface_cell": {"a": 4.15, "b": 4.15, "gamma": 90.0}}}, "values": {"mean_surface_energy_J_per_m2": 1.16, "work_function_eV": [1.35, 2.99], "mean_tensile_surface_stress_averaged_over_directions_N_per_m": 1.7, "outer_atoms_move_out_from_slab_middle_A": [{"Sr": -0.37}, {"O": -0.05}]}, "ground_state": {"method": "r²SCAN", "program": "dft", "energy_above_hull_meV_per_atom": 17, "magnetic_order": "none"}, "notes_on_the_results": {"notes": ["Another cut of this face gives 1.3 J/m², as the mean of its two sides."]}, "run_times": {"this_property": ["The learned potential PET-OMat, first guess at the structure, which DFT may not use (16 atoms): 11 s on 4 vCPUs (Intel Xeon).", "The learned potential PET-OMat, screening and relaxations of candidate slabs, 3 runs (at most 112 atoms): from 59 s (1 face) to 3.4 min (12 faces) on 16 vCPUs (Intel Xeon), summing to 6.3 min.", "r²SCAN relaxation in a fixed cell, 5 runs (cell with vacuum): from 77 s (16 atoms, 81 k-points, 7 steps) to 12 min (48 atoms, 27 k-points, 11 steps) on 16 vCPUs (AMD EPYC), summing to 41 min.", "r²SCAN single point (16 atoms, 196 k-points, cell with vacuum): 36 s on 4 vCPUs (AMD EPYC).", "r²SCAN single point, 8 runs: from 11 s (16 atoms, 1,120 k-points) to 2.2 min (32 atoms, 98 k-points, cell with vacuum) on 16 vCPUs, summing to 7.7 min.", "Together these used 15 vCPU-hours.", "These runs were for 5 cuts of its faces together."]}}